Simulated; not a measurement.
{"formula": "SrAgBeF5", "space_group": "Cmcm", "property": "Bader charges", "method": {"name": "r²SCAN, with Bader's analysis of the density", "program": "our DFT code", "known_error": "In our tests on over 100 crystals, our DFT code's and VASP's mean charges of an element differed by 0.01 e in the median, and by about 0.3 e at most, in perchlorates, where our DFT code's match a calculation with all the electrons."}, "notes": ["Sites are numbered by element in the order of the structure's list, and are given only where an element's atoms differ by 0.05 e or more.", "A Bader charge is not an oxidation state: in a salt it's usually smaller, and in an alloy it also counts how the atoms share the space.", "Our own script averages the atoms' charges, and gives any maximum of the density on a bond between two like atoms of a non-metal or metalloid to those atoms.", "The remaining notes are on the crystal's structure and ground state.", "r²SCAN puts Cu's and Ag's filled d levels too high, so such a compound's gap is typically 1 to 2 eV too narrow, and can close."], "caution": "The crystal's structure or ground state is in some doubt; see the notes after the results.", "structure": {"cell": {"a": 7.207, "b": 9.312, "c": 7.346}, "sites": [["Ag", "4a", 0, 0, 0], ["Sr", "4c", 0, 0.3867, 0.25], ["Be", "4c", 0, 0.7357, 0.25], ["F", "4c", 0, 0.1304, 0.25], ["F", "8f", 0, 0.3679, 0.5837], ["F", "8g", 0.1721, 0.835, 0.25]], "relaxed_in": "r²SCAN", "starting_structure": "a calculated one from the Alexandria database"}, "values": {"mean_charges_e": {"Ag": 0.76, "Sr": 1.75, "Be": 1.78, "F": -0.86}, "charges_of_unlike_sites_e": {"F1": -0.76, "F2": -0.89, "F3": -0.88}, "mean_basin_volumes_Å3": {"Ag": 23.1, "Sr": 17.2, "Be": 1.3, "F": 16.3}}, "ground_state": {"method": "r²SCAN", "program": "our DFT code", "energy_above_hull_meV_per_atom": 72, "magnetic_order": "none"}, "notes_on_the_results": {"notes": ["The remaining notes are on the crystal's structure and ground state.", "The crystal's relaxation moved far from the starting structure.", "The crystal's relaxation began in space group C2/c with 16 atoms in the primitive cell, and ended within 0.03 Å of the higher symmetry of space group Cmcm."]}, "run_times": {"this_property": ["Our DFT code, r²SCAN single point with Bader charges (16 atoms, 150 k-points): 11 s on 16 vCPUs (Intel Xeon)."]}}